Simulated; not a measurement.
{"formula": "C8H9FN6O", "space_group": "P-1", "property": "Bader charges", "method": {"name": "r²SCAN+rVV10, with Bader's analysis of the density", "program": "our DFT code", "known_error": "In our tests on over 100 crystals, our DFT code's and VASP's mean charges of an element differed by 0.01 e in the median, and by about 0.3 e at most, in perchlorates, where our DFT code's match a calculation with all the electrons."}, "notes": ["Sites are numbered by element in the order of the structure's list, and are given only where an element's atoms differ by 0.05 e or more.", "A Bader charge is not an oxidation state: in a salt it's usually smaller, and in an alloy it also counts how the atoms share the space.", "Our own script averages the atoms' charges, and gives any maximum of the density on a bond between two like atoms of a non-metal or metalloid to those atoms.", "The remaining notes are on the crystal's structure and ground state.", "In a crystal of molecules, the gap in r²SCAN+rVV10 was typically 35 to 45% narrower than by G₀W₀ in our tests."], "caution": "The crystal's structure or ground state is in some doubt; see the notes after the results.", "structure": {"cell": {"a": 6.359, "b": 7.028, "c": 11.344, "alpha": 112.03, "beta": 103.77, "gamma": 94.97}, "sites": [["C", "2i", 0.0392, 0.2837, 0.1968], ["C", "2i", 0.0357, 0.7905, 0.3062], ["C", "2i", 0.0996, 0.3115, 0.3252], ["C", "2i", 0.182, 0.8101, 0.8835], ["C", "2i", 0.2569, 0.28, 0.8749], ["C", "2i", 0.3075, 0.3339, 0.6908], ["C", "2i", 0.2757, 0.8131, 0.6967], ["C", "2i", 0.4017, 0.3399, 0.8155], ["H", "2i", 0.0096, 0.7292, 0.5253], ["H", "2i", 0.1282, 0.8322, 0.0599], ["H", "2i", 0.269, 0.3679, 0.3879], ["H", "2i", 0.318, 0.2803, 0.9726], ["H", "2i", 0.3062, 0.8686, 0.465], ["H", "2i", 0.3504, 0.9354, 0.337], ["H", "2i", 0.4078, 0.3811, 0.6373], ["H", "2i", 0.3903, 0.9555, 0.0715], ["H", "2i", 0.4226, 0.6145, 0.137], ["O", "2i", 0.4122, 0.8459, 0.6398], ["N", "2i", 0.0395, 0.2179, 0.8178], ["N", "2i", 0.0924, 0.2691, 0.6292], ["N", "2i", 0.0566, 0.7365, 0.6225], ["N", "2i", 0.2394, 0.8603, 0.0136], ["N", "2i", 0.2515, 0.8604, 0.3709], ["N", "2i", 0.3334, 0.8517, 0.8274], ["F", "2i", 0.1879, 0.3336, 0.141]], "relaxed_in": "r²SCAN+rVV10", "starting_structure": "a measured one from the Crystallography Open Database"}, "values": {"mean_charges_e": {"C": 0.88, "H": 0.32, "O": -1.29, "N": -1.32, "F": -0.69}, "charges_of_unlike_sites_e": {"C1": 0.55, "C2": 1.65, "C3": 0.55, "C4": 1.22, "C5": 0.56, "C6": 0.56, "C7": 1.92, "C8": 0.0, "H1": 0.53, "H2": 0.5, "H3": 0.13, "H4": 0.09, "H5": 0.48, "H6": 0.5, "H7": 0.07, "H8": 0.51, "H9": 0.09, "N1": -1.29, "N2": -1.32, "N3": -1.36, "N4": -1.34, "N5": -1.33, "N6": -1.29}, "mean_basin_volumes_Å3": {"C": 7.6, "H": 4.3, "O": 18.5, "N": 15.0, "F": 14.9}}, "ground_state": {"method": "r²SCAN+rVV10", "program": "our DFT code", "energy_above_hull_meV_per_atom": 184, "magnetic_order": "none"}, "notes_on_the_results": {"notes": ["The remaining notes are on the crystal's structure and ground state.", "The crystal's relaxation moved far from the starting structure.", "Its volume ends 9% smaller than in the measured structure from which it began. The calculation leaves out thermal and zero-point expansion."]}, "run_times": {"this_property": ["Our DFT code, r²SCAN+rVV10 single point with Bader charges (50 atoms, 96 k-points): 32 s on 16 vCPUs (AMD EPYC)."]}}